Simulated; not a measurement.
{"what": "Modifying a surface, as before an etch: OH replaced by Br, on hydroxylated bixbyite Y₂O₃(111), with 3.1 bridging OH per nm²", "coverage": "6 exchanges in the cell, which is 3.1 per nm², or 6 for each (1×1) cell of the unreconstructed face", "series": "The coverage changes, through 1, 2, 4 and 6 in the cell.", "method": "Plane-wave PAW DFT in our DFT code, with a smooth cutoff centred on 570 eV, a Γ-centred 2×2 mesh, a dipole correction, and Gaussian smearing of 0.02 eV, extrapolated to zero. Slabs and gases were relaxed in r²SCAN+rVV10. RPBE, rev-vdW-DF2 and HSE06 are single points on the r²SCAN+rVV10 structures and lattice, and of those only rev-vdW-DF2 has dispersion. The cell keeps the untreated lattice, so a modified layer can be strained. Energies have no zero-point, thermal or spin–orbit terms, and none is a barrier. Each slab's energy had a search for lower electronic states, spin-polarised ones included (a lighter one in HSE06). Each gas is the lowest of a few shapes, in each functional's own lowest spin, which needn't be the measured ground state.", "starting_surface": "Y₄₈H₁₂O₇₈, over 194.0 Å². The slab was cut from the bulk crystal, with 3 trilayers, of which the lowest is held. Water was split on it, at places that were sought with the learned potential PET-MAD and ranked in r²SCAN+rVV10. Its back has the same ending, which is held too.", "search": "Basin hopping with short anneals, on the learned potentials PET-MAD-XS and PET-MAD-S (1.6), which have no spin, tried 9,484 structures, with the added atoms on the surface, in its bonds and beneath it. The lowest structures from other starting surfaces and with other added elements were also tried here, first on a learned potential. The surface's own atoms could move, but none was added or lost beyond the exchange, which fixes only the net composition. A structure didn't count if a molecule had come off (but for a hydride that hydrogen bonds hold), if two like added atoms had bonded, if one lay among the held atoms, or if it stood over 6 Å above the starting top. DFT calculated 16 of them and relaxed 9, with PET-MAD-S choosing the optimiser's steps. The lowest in this cell needn't be the real surface's form, nor one that it can reach.", "known_errors": "This surface's values haven't been checked against measurements. On elemental metals, r²SCAN+rVV10 overbound 14 measured adatoms by a mean 12% of their bonds (0.41 eV), and RPBE erred by 5%. Against nine measured enthalpies of reactions among main-group gases, the bare electronic energies were off by a mean 2% (0.16 eV) in r²SCAN+rVV10, 8% in RPBE, 5% in rev-vdW-DF2 and 2% in HSE06. Against four of tungsten's fluorides, which also lack spin–orbit coupling, r²SCAN+rVV10 overbound by a mean 7% (0.9 eV). Removal energies haven't been checked against measurements, and aren't etch rates. They can jump by several eV between coverages, with how well the hole heals. Of about 1,600 whose remaining atoms another calculation also reached, a fifth were over 10% lower with the rest in its lowest known form. RPBE's removal energies can be far below the others'. In one test each on Si, TiN and HfO₂, relaxing the slabs in RPBE at its own volume raised them by 1, 5 and 19% (up to 0.65 eV), which closed under a fifth of that difference. A second search, twice as hard and from another seed, ended over 0.05 eV a cell above or below the first in 3 of 78 plain overlayers, and in 33 of 76 rebuilt layers. Those 33 differed by a median 3% of the mean reaction energy (0.04 eV), and four by over 10%. On the same structures and one k-point, VASP differed from our DFT code by a mean 0.7% in both 173 reaction energies (0.01 eV) and 100 removal energies (0.03 eV).", "lowest_structure_in_r²SCAN+rVV10": "The added atoms lie on the surface, and break none of its back bonds.", "reaction_energies_eV (negative is downhill)": [{"reaction": "OH(surface) + HBr(g) → Br(surface) + H₂O(g)", "mean_from_the_starting_surface": {"r²SCAN+rVV10": -0.77, "RPBE": -0.56, "rev-vdW-DF2": -0.66, "HSE06": -0.75}, "methods_on_its_sign": "they agree", "mean_from_4_to_6_in_the_cell": {"r²SCAN+rVV10": -0.26, "RPBE": -0.08, "rev-vdW-DF2": -0.19, "HSE06": -0.23}}, {"reaction": "OH(surface) + 1/2 Br₂(g) → Br(surface) + 1/2 O₂(g) + 1/2 H₂(g)", "mean_from_the_starting_surface": {"r²SCAN+rVV10": 1.19, "RPBE": 1.32, "rev-vdW-DF2": 1.32, "HSE06": 1.33}, "methods_on_its_sign": "they agree"}], "taking_off_an_atom": {"about": "The energy to take one atom of the surface into the gas, alone or with ligands from within 5 Å. PET-MAD-S ranked up to 12 unlike atoms that have enough within that reach, mostly with only their own and the nearest others, and DFT relaxed what the easiest of those left behind. That had no further search, so each value is an upper bound on its reaction's energy in this cell. A lone atom was taken from a modified site. Bonds and moves are net changes, since a like atom can drop into the hole. Only these products were tried.", "from_this_surface": [{"leaves_as": "YBr₃(g)", "its_unpaired_electrons_in_r²SCAN+rVV10": 0, "energy_eV": {"r²SCAN+rVV10": 8.45, "RPBE": 5.34, "rev-vdW-DF2": 7.72, "HSE06": 7.05}, "methods_on_the_sign": "they agree", "bonds_cut": {"Y–O": 3, "Y–Br": 6}, "its_ligands": "It had 3 of its 3 ligands already.", "atoms_tried": 4, "largest_move_of_the_rest_Å": 0.31}]}, "the_modified_layer": {"about": "All in r²SCAN+rVV10, as means over each group. For the surface's own atoms, two numbers are the values before and after the modification. Bonds are judged by distance. A back bond joins two of the starting surface's atoms, other than H and terminal groups, and counts as broken once it's 25% longer or another atom has gone into it. ICOHP (more negative for a stronger covalent bond, and not a bond energy) and the bond order ICOBI come from our DFT code's own, still provisional projection, and compare only between bonds of the same elements. Bader's charges are left out where their basins are in doubt. Löwdin's depend on the projection, and show only trends. An H on an anion can lie near enough to Y to count as bonded to it, here and in the removals, which is only a contact.", "added_atoms": [{"atoms": "6 Br, bonded to 3 Y", "height_over_those_Å": 2.0, "Bader_charge_e": -0.76, "Löwdin_charge_e": -0.31, "Br–Y": {"length_Å": 2.983, "range_Å": [2.91, 3.18], "ICOHP_eV": -2.18, "ICOBI": 0.34}}], "lowest_and_highest_added_atom_over_the_starting_top_Å": [-0.32, -0.25], "mean_distance_to_the_nearest_like_added_atom_Å": {"Br": 3.75}, "the_surface's_atoms": [{"atoms": "9 Y, bonded to 1 Br of the added atoms", "rise_Å": -0.01, "Bader_charge_e": [2.22, 2.2], "change_of_Löwdin_charge_e": -0.07, "back_bonds_an_atom": {"before": 6.0, "kept": 5.0, "lost_in_the_exchange": 1.0}, "kept_back_bonds": {"to": "O", "length_Å": [2.277, 2.267], "ICOHP_eV": [-3.65, -3.71], "ICOBI": [0.497, 0.497]}}, {"atoms": "3 Y, bonded to 2 Br of the added atoms", "rise_Å": -0.02, "Bader_charge_e": [2.24, 2.18], "change_of_Löwdin_charge_e": -0.14, "back_bonds_an_atom": {"before": 6.0, "kept": 4.0, "lost_in_the_exchange": 2.0}, "kept_back_bonds": {"to": "O", "length_Å": [2.239, 2.221], "ICOHP_eV": [-3.99, -4.09], "ICOBI": [0.531, 0.554]}}, {"atoms": "1 Y, bonded to 3 Br of the added atoms", "rise_Å": 0.02, "Bader_charge_e": [2.23, 2.11], "change_of_Löwdin_charge_e": -0.23, "back_bonds_an_atom": {"before": 6.0, "kept": 3.0, "lost_in_the_exchange": 3.0}, "kept_back_bonds": {"to": "O", "length_Å": [2.193, 2.158], "ICOHP_eV": [-4.52, -4.76], "ICOBI": [0.613, 0.677]}}], "broken_back_bonds_in_the_cell": 0}, "levels_eV": {"about": "The edges are the highest filled and lowest empty levels on the mesh, from the vacuum over the top face. The whole slab's are often states of its untreated back, so the upper half's take only levels with a third or more of their weight above about the starting slab's middle, and can jump by 1 eV or more as a level crosses that share. They are a thin slab's, which may be surface states, and aren't the bulk's ionisation energy or electron affinity.", "edges": {"r²SCAN+rVV10": {"before": {"whole_slab": [-5.11, -1.26], "upper_half": [-5.11, -1.26]}, "after": {"whole_slab": [-6.99, -3.06], "upper_half": [-7.0, -2.42]}}, "HSE06": {"before": {"whole_slab": [-5.78, -1.14], "upper_half": [-5.78, -1.14]}, "after": {"whole_slab": [-7.68, -2.98], "upper_half": [-7.7, -2.14]}}}, "rise_of_the_vacuum_level_over_the_held_atoms'_potential": {"r²SCAN+rVV10": 1.88, "RPBE": 1.81, "rev-vdW-DF2": 1.78, "HSE06": 1.9}}, "other_structures": {"others_that_r²SCAN+rVV10_relaxed_to_within_0.01_to_0.2_eV_a_cell": 2, "some_with_other_sites_or_bonds (which needn't be the next lowest)": [{"r²SCAN+rVV10_energy_above_this_one_eV_a_cell": 0.79, "added_atoms": "6 Br bonded to 3 Y. Broken bonds of the surface's own: 1. New ones: 1."}]}, "structure": {"about": "Relaxed in r²SCAN+rVV10, in Cartesian Å, and without its 89 deepest atoms.", "cell": [[14.966, 0.0, 0.0], [-7.483, 12.961, 0.0], [0.0, 0.0, 30.0]], "added": ["Br 1.91 11.85 12.40", "Br -3.74 8.68 12.40", "Br 1.83 5.38 12.40", "Br -5.57 12.01 12.33", "Br 5.71 11.78 12.33", "Br -0.14 2.12 12.33"], "others": ["O 7.25 8.62 10.97", "O 11.32 2.36 10.97", "O 3.87 1.97 10.97", "O 5.74 5.52 10.87", "O 9.40 5.23 10.87", "O 7.31 2.20 10.87", "O 4.01 8.57 10.81", "O -1.94 12.15 10.81", "O -2.07 5.20 10.81", "Y 11.32 0.21 10.55", "Y 9.12 9.70 10.55", "Y 2.00 3.05 10.55", "Y 9.32 3.05 10.53", "Y 7.66 6.54 10.53", "Y 5.47 3.36 10.53", "Y 0.01 12.95 10.40", "Y 3.73 6.47 10.40", "Y -3.74 6.49 10.40", "Y 7.48 12.96 10.31", "Y 5.60 9.81 10.20", "Y -3.82 12.91 10.20", "Y -1.79 3.20 10.19", "Y -1.93 10.02 10.16", "Y 2.16 9.62 10.16", "Y -0.23 6.27 10.16", "O -1.86 7.81 9.83", "O 0.21 10.66 9.83", "O 1.65 7.44 9.83", "O 3.41 4.33 9.60", "O 9.50 0.79 9.60", "O 9.53 7.83 9.60", "O 3.77 11.16 9.56", "O -4.07 10.64 9.56", "O 0.30 4.12 9.56", "O 7.62 11.01 9.39", "O 13.21 0.86 9.39", "O 1.62 1.09 9.39"]}, "run_times": ["r²SCAN+rVV10 relaxation of the starting surface in our DFT code, with other functionals' single points (138 atoms): 993 s on 16 vCPUs (AMD EPYC).", "r²SCAN+rVV10 relaxations of a gas in our DFT code, with other functionals' single points, 6 runs (2 to 4 atoms): 29 to 800 s each on 8 vCPUs (AMD EPYC).", "relaxations with the treatment undone, on the learned potential PET-MAD-S (1.6): 118 s on 16 vCPUs (Intel Xeon).", "HSE06 single points in our DFT code, from r²SCAN+rVV10's states, 2 runs (132 to 138 atoms): 3,910 to 5,564 s each on 32 vCPUs (AMD EPYC, Intel Xeon).", "basin hopping on the learned potentials PET-MAD-XS and PET-MAD-S (1.6), 2 runs (132 atoms): 1,898 to 2,488 s each on 16 vCPUs (AMD EPYC).", "r²SCAN+rVV10 relaxations of a coverage's candidates in our DFT code, with other functionals' single points (132 atoms): 6,058 s on 16 vCPUs (AMD EPYC 9755).", "relaxations with a learned potential, and not DFT (132 atoms): 2 s on one shared H100.", "r²SCAN+rVV10 relaxations of the surfaces that products leave behind, in our DFT code, with other functionals' single points (128 atoms): 949 s on 16 vCPUs (AMD EPYC)."]}